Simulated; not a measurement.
{"formula": "VPd2", "space_group": "Immm", "property": "surface energy and work function", "of": {"face": "(0 0 1)", "termination": "Pd, with V at 1.35 Å beneath it as cut"}, "method": {"name": "r²SCAN on a slab", "program": "dft", "known_error": "In our r²SCAN tests on four faces of Fe and Ni, work functions were 0.25 to 1.0 eV too low, and Fe's mean surface energy matched measurement; other magnets' are untested."}, "notes": ["The slab was started in the crystal's magnetic order, and no other was tried at the face.", "The surface stress is rough: in our test on one face of a metal, it went from 0.8 to 1.9 N/m with the mesh and the thickness.", "The moments are sizes, for each element's outermost atoms, however deep those lie. Each is within a sphere whose radius is about 0.4 of its atom's shortest bond, so a change in that bond at the face changes the value by that alone.", "The cut breaks 38.3 Pd–Pd (2.75 to 2.76 Å) and 19.1 V–Pd (2.79 Å) bonds per nm², for the two new faces together.", "The slab is bare and stoichiometric. A learned potential (PET-OMat) chose its cut and starting positions, from which r²SCAN relaxed it. A reconstruction may have been missed, and no other thickness was tried.", "The remaining notes are on the crystal's structure and ground state.", "r²SCAN can give a metal moments that are too large, or that the real one lacks, and can choose the wrong order.", "r²SCAN's large moments on V made several metals' volumes over 5% too large in our tests."], "caution": "The crystal's structure or ground state is in some doubt; see the notes after the results.", "values": {"surface_energy_J_per_m2": 1.87, "work_function_eV": 4.67, "tensile_surface_stress_averaged_over_directions_N_per_m": 2.6, "outer_atoms_move_out_from_slab_middle_A": {"Pd": 0.0}, "moment_within_spheres_of_topmost_atoms_μB": {"V": 1.82}, "their_moment_within_spheres_in_the_crystal_μB": {"V": 1.56}}, "structure": {"cell": {"a": 2.746, "b": 3.805, "c": 8.282}, "sites": [["V", "2a", 0, 0, 0], ["Pd", "4i", 0, 0, 0.3367]], "relaxed_in": "r²SCAN", "starting_structure": "a measured one from the Crystallography Open Database", "slab": {"atoms": 18, "thickness_A": 12.4, "surface_cell": {"a": 4.7, "b": 4.68, "gamma": 108.4}}}, "ground_state": {"method": "r²SCAN", "program": "dft", "energy_above_hull_meV_per_atom": 0, "magnetic_order": "antiferromagnetic"}, "notes_on_the_results": {"notes": ["The remaining notes are on the crystal's structure and ground state.", "Learned potentials relaxed some other structures of this formula and put them higher, and DFT didn't calculate them, so one may still be lower.", "In its magnetic order, a distortion strains the crystal by up to 0.3%, which is averaged out in the structure that is given."]}, "run_times": {"this_property": ["The learned potential PET-OMat, first guess at the structure, which DFT may not use (6 atoms): 9 s on 4 vCPUs (AMD EPYC).", "The learned potential PET-OMat, screening and relaxations of candidate slabs, 3 runs (at most 96 atoms): from 22 s (1 face) to 2.0 min (13 faces) on 16 vCPUs, summing to 3.0 min.", "r²SCAN relaxation in a fixed cell, 3 runs (18 atoms, spin-polarised, cell with vacuum): from 76 s (64 k-points, 4 steps) to 3.0 min (56 k-points, 5 steps) on 16 vCPUs (AMD EPYC), summing to 6.4 min.", "r²SCAN single point, 6 runs (spin-polarised): from 61 s (6 atoms, 2,160 k-points) to 3.7 min (18 atoms, 144 k-points, cell with vacuum) on 16 vCPUs, summing to 13 min.", "Together these used 5.9 vCPU-hours.", "These runs were for 3 cuts of its faces together."]}}